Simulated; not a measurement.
{"material": "amorphous In₃₈Al₂₅Zn₁₉Sn₁₈ oxide", "family": "amorphous oxide semiconductors", "design": {"base": "In", "second": "Sn", "second_percent": 18, "third": "Zn", "third_percent": 19, "fourth": "Al", "fourth_percent": 25}, "nominal_atomic_percent": {"Al": 10.02, "In": 15.23, "O": 59.92, "Sn": 7.21, "Zn": 7.62}, "method": "The learned potential PET-MAD-S 1.6 cooled 6 melts of about 100 atoms (starting temperature 3100 to 4000 K) at 69 to 89 K/ps, with its pressure corrected to DFT's, to 45% of their starting temperature, and then to 300 K in a few ps. r²SCAN+rVV10 then relaxed each glass's atoms and volume at 0 K. Springs kept the hot anions from pairing. So fast a quench leaves more disorder than a real glass has, and the composition may really crystallise or unmix. VASP then calculated the cells in r²SCAN+rVV10 at one k-point, without spin. A cell counts as relaxed if no force is over 0.15 eV/Å. A learned potential proposes how the ions follow a strain or a field, and directions in which it slides are pinned. That can leave one cell's modulus a fifth too high. The moduli are Voigt's averages, an upper bound. Neighbours are counted within 1.32 times the cation's usual distance to its three nearest anions, and their means are over the cations. The mean bond length averages each kind of bond's median. The formation energy is from the elements' crystals and molecules, whose runs had their own cutoff and k-meshes, with no correction. The electrons' responses are plain r²SCAN's. ε∞ is from our DFT code, by perturbation theory on a 3×3×3 mesh, with the cells as VASP had relaxed them. The ions' part of κ is VASP's, with Born charges from a finite field at one k-point. The spectrum is VASP's, of independent electrons on a 3×3×3 mesh, with the empty bands raised by HSE06's shift. Tauc's line is fitted where α is 30,000 to 200,000 per cm, and no gap is given where it ends well below the cells' lowest transitions. The index is at 633 nm, from our DFT code's ε∞, with that spectrum's dispersion.", "check_against_measurements": {"summary": "Against measurements on dense films and bulk glasses of oxides and oxynitrides, this method's mean error, and its root-mean-square error in a change, were: density 1% low and 5% (45 cases); Young's modulus 18% low and 21% (29 cases); index 1% high and 3% (34 cases); dielectric constant κ 3% low and 37% (76 cases); Tauc gap 13% low and 23% (31 cases, and 1 with no value). Over amorphous materials of all sorts, they were 1% high and 2% for 50 bond lengths, and 1% high and 13% for 53 coordination numbers. No formation energy or thermal conductivity was compared. Those cases had ε∞ from VASP's finite field at one k-point, so the index and κ with our DFT code's ε∞ haven't been compared with measurements.", "properties": {"density": {"bar": "met", "least_change_taken_as_resolved": "12%"}, "Young's modulus": {"bar": "missed, with an error in a change of 21% (23% among films), against a bar of 11% and 64% for predicting no change", "least_change_taken_as_resolved": "26%"}, "refractive index": {"bar": "missed, with an error in a change of 4.1% among films, against a bar of 3.5% and 19% for predicting no change", "least_change_taken_as_resolved": "7%"}, "dielectric constant κ": {"bar": "missed, with an error in a change of 37% (45% among films), against a bar of 15% and 90% for predicting no change", "least_change_taken_as_resolved": "57%"}, "mean bond length": {"bar": "missed, with an error in a change of 2.7% among films, against a bar of 2% and 22% for predicting no change", "least_change_taken_as_resolved": "4%"}, "mean coordination number": {"bar": "missed, with an error in a change of 13% (15% among films), against a bar of 10% and 69% for predicting no change", "least_change_taken_as_resolved": "17%"}}}, "density_g_per_cm3": {"mean": 5.85, "standard_error": 0.034, "cells": 6}, "youngs_modulus_gpa": {"mean": 120.774, "standard_error": 3.281, "cells": 6}, "refractive_index": {"mean": 2.034, "standard_error": 0.011, "cells": 4}, "static_dielectric_constant": {"mean": 15.133, "standard_error": 0.66, "cells": 4}, "mean_coordination": {"mean": 5.183, "standard_error": 0.037, "cells": 6}, "mean_bond_length_angstrom": {"mean": 2.035, "standard_error": 0.006, "cells": 6}, "formation_energy_ev_per_atom": {"mean": -2.103, "standard_error": 0.005, "cells": 6}, "reuss_lower_bound_on_youngs_modulus_gpa": 103.349, "neighbours": {"Al": {"O": {"number": 4.6, "median_distance_angstrom": 1.803}}, "In": {"O": {"number": 5.609, "median_distance_angstrom": 2.156}}, "O": {"Al": {"number": 0.767, "median_distance_angstrom": 1.803}, "In": {"number": 1.433, "median_distance_angstrom": 2.156}, "Sn": {"number": 0.694, "median_distance_angstrom": 2.065}, "Zn": {"number": 0.575, "median_distance_angstrom": 2.01}}, "Sn": {"O": {"number": 5.814, "median_distance_angstrom": 2.065}}, "Zn": {"O": {"number": 4.5, "median_distance_angstrom": 2.01}}}, "notes_on_the_results": {"remarks": ["HSE06's highest filled and lowest empty levels at Γ, which may be a defect's, lie 2.58, 2.77, 2.49, 2.15 eV apart in the cells. It puts the six levels on each side of the gap 1.16 eV further apart, on average, than r²SCAN does.", "No Tauc gap is given, since the fitted line ends below the cells' lowest transitions.", "The cells' own indices are 2.037, 2.003, 2.044, 2.052, and those cells' mean density is 5.860 g/cm³."]}, "run_times": ["r²SCAN response to a field in our DFT code, 4 runs (95 to 102 atoms): 24 to 28 s each on one H100."]}